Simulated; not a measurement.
{"formula": "Ba3Cu2Sc2O5S2", "space_group": "I4/mmm", "property": "band gap", "method": {"name": "HSE06, without phonons or spin–orbit coupling, but for the values that name the coupling", "program": "dft", "known_error": "In our tests on 80 compounds of Cu or Ag, HSE06 missed the measured gap by 0.35 eV on average, and was usually too narrow."}, "notes": ["Coordinates of k are in the reciprocal axes of the conventional cell."], "structure": {"cell": {"a": 4.136, "c": 27.257}, "sites": [["Ba", "2a", 0, 0, 0], ["Ba", "4e", 0, 0, 0.1462], ["Cu", "4d", 0, 0.5, 0.25], ["Sc", "4e", 0, 0, 0.4272], ["O", "2b", 0, 0, 0.5], ["O", "8g", 0, 0.5, 0.0832], ["S", "4e", 0, 0, 0.2969]], "relaxed_in": "r²SCAN", "starting_structure": "a calculated one from the Open Quantum Materials Database"}, "values": {"band_gap_eV": 2.97, "gap_type": "direct", "valence_top_at": "zone-boundary point k = (0, 0, 1)", "conduction_bottom_at": "zone-boundary point k = (0, 0, 1)", "least_direct_gap_eV": 2.97, "band_gap_with_spin_orbit_eV": 2.95}, "measured": ["Measured: band gap 3.27 eV (powder, diffuse reflectance).", "Measured: band gap 3.24 eV (powder, diffuse reflectance)."], "ground_state": {"method": "r²SCAN", "program": "dft", "energy_above_hull_meV_per_atom": 27, "band_gap_eV": 2.02, "magnetic_order": "none"}, "notes_on_the_results": {"notes": ["The valence bands are as high at Γ, to within 0.01 eV.", "The gap with spin–orbit coupling is HSE06's, less the 0.02 eV that the coupling takes from the gap in r²SCAN on this structure."]}, "run_times": {"this_property": ["HSE06 single point with band energies (14 atoms, 49 k-points, bands at 1 k-point): 28 s on 16 vCPUs (AMD EPYC).", "r²SCAN+SOC single point with band energies (14 atoms, 49 k-points, with a search for the band edges over many further k-points): 33 s on 16 vCPUs (AMD EPYC).", "Together these used 16 vCPU-minutes.", "Of these, the runs added for a study of the band edges with spin–orbit coupling (methods run: r²SCAN+SOC) used 8.8 vCPU-minutes.", "A calculation may also rest on runs that weren't added for it."]}}